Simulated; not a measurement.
{"material": "amorphous Bi₆₁Al₃₂Ta₇ oxide", "nominal_atomic_percent": {"Al": 12.45, "Bi": 23.74, "O": 61.09, "Ta": 2.72}, "how_its_cells_were_made": "The learned potential PET-MAD-S 1.6 cooled 6 melts of about 100 atoms (starting temperature 3500 to 4100 K) at 77 to 89 K/ps, with its pressure corrected to DFT's, to 45% of their starting temperature, and then to 300 K in a few ps. VASP, in r²SCAN+rVV10 without spin, then relaxed each glass's atoms and volume at 0 K. Springs kept the hot anions from pairing. So fast a quench leaves more disorder than a real glass has, and the composition may really crystallise or unmix.", "cell": "Number 3 of 6. One cell's values scatter about the glass's.", "atoms_in_the_cell": {"Al": 13, "Bi": 25, "O": 62, "Ta": 2}, "structure": {"method": "A learned potential's quench, last relaxed in r²SCAN+rVV10 by our DFT code.", "cubic_cell_side_angstrom": 11.694, "positions_angstrom": {"Al": [[4.29, 3.72, 1.82], [1.98, 10.64, 2.91], [5.95, 6.36, 1.17], [2.0, 3.65, 3.44], [6.54, 10.0, 8.11], [7.18, 7.19, 7.18], [9.84, 11.52, 7.21], [5.97, 4.09, 8.09], [8.04, 2.57, 6.39], [7.42, 0.22, 0.96], [7.83, 9.16, 2.77], [5.26, 11.11, 11.0], [4.89, 0.8, 2.56]], "Bi": [[7.95, 0.29, 4.1], [8.63, 1.34, 9.6], [8.94, 4.89, 8.68], [2.58, 4.27, 9.96], [5.11, 2.26, 5.37], [4.59, 9.29, 1.99], [8.19, 3.54, 2.8], [11.1, 3.48, 11.59], [3.55, 8.0, 10.03], [1.09, 10.43, 6.67], [9.59, 7.53, 5.19], [9.62, 6.57, 1.77], [5.97, 5.93, 4.34], [0.56, 2.07, 8.31], [0.35, 8.43, 11.29], [9.54, 9.07, 8.82], [5.33, 9.65, 5.27], [10.49, 11.39, 1.24], [2.65, 4.49, 6.48], [2.0, 1.21, 0.61], [0.72, 6.69, 8.25], [5.76, 2.93, 11.06], [0.11, 1.24, 4.35], [2.19, 6.86, 2.08], [4.33, 0.56, 8.2]], "O": [[11.67, 7.09, 1.36], [2.03, 0.21, 7.91], [0.62, 4.61, 3.96], [6.76, 8.64, 1.48], [2.79, 3.09, 4.93], [1.57, 2.35, 2.35], [2.63, 3.09, 8.05], [6.82, 5.66, 7.91], [6.64, 6.86, 11.32], [9.46, 3.96, 1.13], [5.81, 11.18, 6.87], [4.39, 7.21, 1.44], [8.11, 10.78, 2.15], [4.84, 2.52, 2.98], [7.4, 3.66, 9.38], [9.81, 5.8, 3.84], [9.35, 8.34, 2.92], [8.71, 0.89, 11.64], [7.22, 8.75, 9.36], [5.63, 0.39, 1.0], [6.5, 2.54, 7.3], [0.6, 4.7, 8.89], [10.31, 0.22, 3.29], [11.43, 0.36, 6.33], [5.73, 0.14, 3.96], [10.66, 9.83, 7.09], [6.11, 8.58, 7.04], [7.04, 6.32, 2.57], [4.81, 3.91, 9.46], [7.25, 9.52, 4.39], [9.09, 3.94, 6.77], [5.58, 4.63, 1.06], [1.74, 8.8, 9.43], [3.37, 11.63, 2.48], [3.12, 4.72, 2.61], [1.37, 11.08, 4.49], [9.82, 3.05, 4.19], [4.2, 9.82, 11.67], [7.16, 2.62, 4.82], [10.36, 0.34, 8.87], [0.88, 11.07, 1.63], [10.87, 6.02, 6.2], [7.57, 6.75, 5.47], [8.29, 10.57, 7.89], [10.02, 2.99, 9.81], [4.87, 7.63, 4.37], [3.77, 2.86, 0.38], [2.84, 6.28, 8.78], [2.17, 7.28, 11.62], [4.91, 1.02, 10.25], [6.97, 10.59, 11.29], [4.79, 4.26, 6.55], [8.88, 7.53, 7.56], [2.48, 8.98, 2.65], [1.38, 2.39, 10.37], [11.4, 1.49, 0.54], [0.22, 3.34, 6.25], [8.89, 1.08, 6.45], [7.71, 1.54, 2.3], [11.19, 7.09, 9.94], [5.11, 10.45, 9.22], [9.14, 8.47, 11.57]], "Ta": [[7.37, 8.61, 11.27], [10.84, 4.41, 5.16]]}}, "density": {"method": "The volume that VASP's r²SCAN+rVV10 gave after the learned potential's quench.", "known_error": "It was 4% from the measured density (root mean square) in 45 oxide glasses and dense films.", "g_per_cm3": 7.2}, "thermal_conductivity": {"method": "Calculated by the harmonic theory of Allen and Feldman, in r²SCAN+rVV10 without spin, by our plane-wave PAW DFT code. That relaxed the cell's atoms again at its volume, to 0.003 eV/Å, and found its force constants by perturbation theory, at 500 eV and Γ. They were interpolated to 4×4×4 wavevectors, with the long-ranged forces of the Born charges. A mode's diffusivity sums its couplings to the others by the heat flux, and we gave that sum's delta function a Gaussian's standard deviation of 0.95 meV, which is four spacings of the lower half of the modes. The modes have Bose–Einstein statistics, and the structure is frozen at every temperature. Anharmonicity, the long free paths of sound waves, any electrons' heat and a film's interfaces are left out.", "known_error": "It usually reads low, and it failed its check on films. For about 55 bulk oxide glasses at room temperature, it gave a median 0.8 of the measured value, and 0.65 to 1.1 for eight in ten. About a quarter of those were measured as diffusivities, which we multiplied by our own heat capacities. For 19 oxide and nitride films the median was 0.8 too, but that range was 0.5 to 1.6, and it predicted the changes between one laboratory's films no better than assuming none. In–Zn and In–Ga–Zn oxides read 0.45 to 0.75, and no oxide of Hf or Zr could be checked. Other temperatures are nearly unchecked, and the cold values can be much lower still, as Si₃N₄'s was at 100 K.", "at_300_k_w_per_m_k": 0.527, "along_x_y_and_z_at_300_k_w_per_m_k": [0.52, 0.514, 0.548], "by_temperature_w_per_m_k": {"100 K": 0.271, "150 K": 0.368, "200 K": 0.44, "250 K": 0.491, "300 K": 0.527, "400 K": 0.572, "500 K": 0.597, "600 K": 0.612}}, "dielectric_response": {"method": "Perturbation theory in r²SCAN+rVV10 by our DFT code, on a shifted 2×2×2 mesh, with the ions' part from the harmonic modes at Γ. One soft mode can dominate that part in a cell.", "known_error": "These weren't themselves checked against measurements. In 356 oxide cells both constants were a median 2% above those of a method in VASP, whose static constant erred by about 25% against measured oxides. That one was 1.6 to 1.8 times too high for five of nine films with much La or Zr, and only 0.4 to 0.6 of the four highest measured constants, those of Nb₂O₅, SrTa₂O₆, LaLuO₃ and a bismuth borate.", "electronic_dielectric_constant": 4.46, "static_dielectric_constant": 22.5, "mean_born_charges_e": {"Al": 2.9, "Bi": 3.88, "O": -2.35, "Ta": 5.43}}, "run_times": ["r²SCAN+rVV10 relaxation, perturbation theory with a field and Allen–Feldman sums in our DFT code (102 atoms): 1,039 s on 16 vCPUs (Intel Xeon)."]}